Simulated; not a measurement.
{"formula": "InPSeS3", "space_group": "P1", "property": "lattice thermal conductivity", "of": {"temperature_K": 300}, "method": {"name": "the phonons' Boltzmann equation with three-phonon, four-phonon and isotope scattering, and wave-like tunnelling between branches, on forces from r²SCAN+rVV10", "program": "The DFT code, phono3py 4.13 and FourPhonon 1.3, with our own scripts for the force constants", "known_error": "In our test of r²SCAN near 300 K on 44 crystals that are bonded in three dimensions, it lay typically 13% above single crystals' measured values and 50% above polycrystals', and one in ten was off by a factor of 2."}, "notes": ["Se and S are ordered here on sites with like surroundings, over which a real sample may mix them at random. The conductivity is the ordered model's. Scattering by disorder is left out, so the disordered alloy's may be several times lower, above all where it mixes unlike masses.", "The conductivity is a mean over directions, for the perfect lattice as it is at 0 K, whether or not that survives to this temperature.", "The force constants were fitted to the forces in 296 randomly displaced supercells, with Born charges found by perturbation theory with r²SCAN.", "The strongest bonds set the cubic forces' share, which says little of a loosely held atom.", "The carriers' medians are weighted by the heat that each mode carries, and that of the free path needn't be the product of the other two. These medians follow whichever modes still carry the heat, so more scattering can raise them.", "Branches are counted from the lowest at each wavevector.", "The phonons' mesh has 2,197 wavevectors, and a listed mode's share of the heat is that of all its equivalent wavevectors together. The modes nearest Γ also stand for the longer waves that the mesh misses, so their shares, and those of the lowest frequencies, depend on the mesh.", "Tunnelling between branches is in the conductivity, and is left out of the shares of the heat and of the medians.", "The grains' walls are taken to scatter every phonon. The values by axis within one grain include tunnelling.", "An element's sites are numbered in the order in which the structure lists them.", "Wavevectors q are in the reciprocal axes of the conventional cell.", "The remaining notes are on the crystal's structure and ground state.", "The gap in r²SCAN+rVV10 is typically 20 to 30% too narrow, by our tests."], "structure": {"cell": {"a": 5.692, "b": 5.763, "c": 6.046, "alpha": 117.24, "beta": 117.59, "gamma": 90.48}, "sites": [["In", "1a", 0, 0, 0], ["P", "1a", 0.2583, 0.7604, 0.5043], ["Se", "1a", 0.8713, 0.4353, 0.2512], ["S", "1a", 0.1811, 0.1072, 0.7406], ["S", "1a", 0.3733, 0.835, 0.2628], ["S", "1a", 0.5641, 0.6363, 0.7363]], "relaxed_in": "r²SCAN+rVV10", "starting_structure": "a calculated one from the Open Quantum Materials Database"}, "values": {"conductivity_W_per_m_K": 3.0, "conductivity_by_axis_W_per_m_K": {"a": 2.8, "b": 2.7, "c": 3.0}, "principal_conductivities_W_per_m_K": [2.6, 2.8, 3.7], "isotopically_pure_conductivity_W_per_m_K": 3.1, "conductivity_in_100_nm_grains_W_per_m_K": 1.9, "conductivity_by_axis_within_one_100_nm_grain_W_per_m_K": {"a": 1.7, "b": 1.8, "c": 1.9}, "frequency_below_which_heat_is_carried_in_100_nm_grains_cm-1": {"50%": 41, "90%": 66}, "percent_of_heat_by_the_lowest_three_branches_in_100_nm_grains": 91, "lattice_thermal_diffusivity_mm2_per_s": 2.1, "isochoric_heat_capacity_MJ_per_m3_K": 1.45, "heat_carriers": {"median_free_path_nm": 48, "median_speed_km_per_s": 2.0, "median_lifetime_ps": 22, "percent_of_heat_capacity_that_carries_half_the_heat": 1.2}, "frequency_below_which_heat_is_carried_cm-1": {"50%": 35, "90%": 58}, "percent_of_heat_by_frequency_cm-1": {"0 to 10": 4, "10 to 20": 16, "20 to 30": 19, "30 to 40": 22, "40 to 50": 20, "50 to 60": 11, "60 to 70": 3, "70 to 80": 1, "over 80": 4}, "percent_of_heat_by_branch": {"1": 38, "2": 30, "3": 26, "4": 2, "5": 0, "6": 0, "7 to 18": 3}, "modes_that_carry_the_most_heat": [{"branch": 2, "at": "q = (0, 1/13, −1/13)", "equivalent_wavevectors": 2, "frequency_cm-1": 12, "speed_km_per_s": 2.6, "lifetime_ps": 120, "percent_of_heat": 1.2}, {"branch": 3, "at": "q = (0, 1/13, 0)", "equivalent_wavevectors": 2, "frequency_cm-1": 19, "speed_km_per_s": 3.6, "lifetime_ps": 64, "percent_of_heat": 1.2}, {"branch": 1, "at": "q = (1/13, 0, 0)", "equivalent_wavevectors": 2, "frequency_cm-1": 10, "speed_km_per_s": 2.2, "lifetime_ps": 160, "percent_of_heat": 1.1}, {"branch": 3, "at": "q = (1/13, 0, 0)", "equivalent_wavevectors": 2, "frequency_cm-1": 21, "speed_km_per_s": 3.9, "lifetime_ps": 48, "percent_of_heat": 1.1}, {"branch": 1, "at": "q = (0, 1/13, 0)", "equivalent_wavevectors": 2, "frequency_cm-1": 7, "speed_km_per_s": 2.1, "lifetime_ps": 160, "percent_of_heat": 1.1}, {"branch": 3, "at": "q = (0, 1/13, −1/13)", "equivalent_wavevectors": 2, "frequency_cm-1": 21, "speed_km_per_s": 4.0, "lifetime_ps": 45, "percent_of_heat": 1.1}, {"branch": 1, "at": "q = (0, 1/13, −1/13)", "equivalent_wavevectors": 2, "frequency_cm-1": 7, "speed_km_per_s": 1.9, "lifetime_ps": 200, "percent_of_heat": 1.0}, {"branch": 3, "at": "q = (1/13, 1/13, −1/13)", "equivalent_wavevectors": 2, "frequency_cm-1": 20, "speed_km_per_s": 3.1, "lifetime_ps": 78, "percent_of_heat": 1.0}], "heat_capacity_weighted_anharmonic_linewidth_percent_of_frequency": 1.3, "cubic_forces_at_classical_thermal_displacements_percent_of_harmonic": 16, "four_phonon_percent_of_heat_carrying_phonons_scattering": 13, "tunnelling_percent_of_conductivity": 1}, "ground_state": {"method": "r²SCAN+rVV10", "program": "dft", "energy_above_hull_meV_per_atom": 26, "magnetic_order": "none"}, "notes_on_the_results": {"notes": ["The direction of the lowest principal value lies 37° from c.", "The conductivity would be 17% higher without four-phonon scattering, and unchanged in the relaxation-time approximation.", "Our own correction for the longest sound waves, which phono3py's mesh samples poorly, gives 10% of the conductivity.", "By the fitted force constants, the lowest optical mode at Γ is 67 cm⁻¹, with 55% of its kinetic energy on Se, 23% on S (17% on S2) and 21% on In; and the lowest mode of the waves that double the cell, at q = (0, 1/2, 1/2), is 35 cm⁻¹, with 45% of its kinetic energy on In, 27% on Se and 21% on S (10% on S3). Under 40 cm⁻¹ the fit can be off by tens of cm⁻¹, and can hide a weak instability. A mode can be low because its atoms are heavy, so these shares needn't show which atom is held most loosely.", "A separate calculation of its harmonic spectrum, by frozen waves, found no imaginary mode at its own wavevectors."]}, "run_times": {"this_property": ["Drawing of randomly displaced supercells: 1 s on 4 vCPUs (AMD EPYC).", "r²SCAN+rVV10 single point, 92 runs: from 4 s (30 atoms, 9 k-points) to 12 s (30 atoms, 16 k-points) on 16 vCPUs, summing to 13 min.", "r²SCAN+rVV10 single point, 208 runs: from 8 s (18 atoms, 12 k-points) to 19 s (30 atoms, 2×2×2 k-mesh) on 4 vCPUs (AMD EPYC), summing to 45 min.", "r²SCAN DFPT permittivity and Born charges with their ground state (6 atoms, 5×5×5 k-mesh, further k-points of its own for the field's response): 13 s on 16 vCPUs (AMD EPYC).", "phono3py and FourPhonon, phonon Boltzmann transport with three-phonon scattering and randomly sampled four-phonon processes, after a fit of force constants to given forces (6 atoms, 2,197 three-phonon q-points): 9.8 min on 16 vCPUs (Intel Xeon).", "Together these used 9.2 vCPU-hours."]}}